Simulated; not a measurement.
{"formula": "K2SrSnTe4", "space_group": "I-42m", "property": "refractive index and optical absorption", "method": {"name": "r²SCAN+rVV10 by independent particles, moved to HSE06's gap, without excitons, local fields, phonons or spin–orbit coupling", "program": "dft", "known_error": "In our tests on 54 crystals with direct gaps over 1.2 eV, it missed the refractive index measured below the gap by 3% on average, while Abbe numbers were about a quarter too high, and absorption near the edge was often only half the measured."}, "notes": ["If p, d or f levels of Te form a band edge, spin–orbit coupling mixes them, which can brighten a weak or forbidden transition, though not one that parity forbids.", "The onsets share the error of HSE06's gap. In our tests on 150 semiconductors to which it gave 1 to 4 eV, HSE06 missed the measured gap by 0.3 eV on average, and was up to about 1 eV too narrow in ionic ones.", "Coordinates of k are in the reciprocal axes of the conventional cell.", "The remaining notes are on the crystal's structure and ground state.", "Without spin–orbit coupling, a narrow gap in r²SCAN+rVV10 of a compound of Sb, Te, Hg or Tl can be too wide as well as too narrow."], "caution": "Some of these results are doubtful; see the notes after them.", "values": {"refractive_index_at_long_wavelengths": 2.54, "electronic_permittivity": 6.47, "refractive_index_at_589_nm": 2.95, "refractive_index_at_589_nm_by_polarisation": {"across c": 2.92, "along c": 2.99}, "birefringence_at_long_wavelengths": 0.072, "birefringence_at_589_nm": 0.071, "abbe_number": null, "onset_of_direct_absorption_at_1_per_μm_eV": 2.32, "onset_above_band_gap_eV": 0.68, "onset_of_direct_absorption_at_10_per_μm_eV": 2.58, "direct_absorption_at_589_nm_per_μm": 0.29, "efficiency_of_an_ideal_solar_cell_0.5_μm_thick_by_direct_absorption_percent": 12.6}, "structure": {"cell": {"a": 8.447, "c": 8.022}, "sites": [["K", "4c", 0, 0.5, 0], ["Sr", "2a", 0, 0, 0], ["Sn", "2b", 0, 0, 0.5], ["Te", "8i", 0.1886, 0.1886, 0.2961]], "relaxed_in": "r²SCAN+rVV10", "starting_structure": "a calculated one, made by putting other elements into a structure from the Materials Project or the Crystallography Open Database and relaxing it with the learned potential PET-OMat"}, "ground_state": {"method": "r²SCAN+rVV10", "program": "dft", "energy_above_hull_meV_per_atom": 25, "magnetic_order": "none"}, "notes_on_the_results": {"notes": ["Every transition is moved up by 0.44 eV, which makes the least direct gap 1.64 eV, as in HSE06. That is also its band gap.", "The transition across r²SCAN+rVV10's least direct gap, at the zone-boundary point k = (1, 0, 0), is forbidden or nearly so: its Kane energy 2|p|²/m is under 0.01 eV. The first transition at that point whose mean Kane energy is 1 eV or more lies 1.83 eV higher.", "Direct absorption that is under 1 per μm, but can still matter in a thick piece, begins at the least direct gap of 1.64 eV.", "The polarisations' onsets lie close together: their spread, from where one reaches 1 per μm to where all do, is 0.07 eV.", "Up to 9 eV, the mean ε₂, smoothed by 0.1 eV, has peaks of 8.8 at 2.9 eV and 12 at 5.1 eV.", "Light of 589 nm lies above the direct gap, so the index there is the real part of a complex one, which we haven't tested and which can change fast with the wavelength. The mean index rises by 0.9327 from 656 to 486 nm, for an Abbe number of 2.1, which doesn't count, since the crystal absorbs at or near those wavelengths.", "Sunlight (AM1.5G) offers 24.3 mA/cm² above the band gap of 1.64 eV, of which a film 500 nm thick on a mirror, with no reflection at its front, absorbs 10.4. With only the radiative loss of a perfect absorber with that gap, a film's efficiency would be 12.6%.", "Spin–orbit coupling, which is left out, narrows the least direct gap by 0.06 eV, and may move the onsets by as much."]}, "run_times": {"this_property": ["HSE06 single point with band energies (8 atoms, 4×4×4 k-mesh, bands at 1 k-point): 40 s on 16 vCPUs (AMD EPYC).", "r²SCAN+rVV10 single point with independent-particle optics (8 atoms, 4×4×4 k-mesh, 107 bands, k·p interpolation between the k-points): 77 s on 4 vCPUs (Intel Xeon).", "r²SCAN+rVV10 single point with independent-particle optics (8 atoms, 4×4×4 k-mesh, 1 k-point for the optics, 20 empty bands): 42 s on 4 vCPUs (Intel Xeon).", "Together these used 19 vCPU-minutes."]}}